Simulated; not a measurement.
{"series": "Permittivity and gap: Ruddlesden–Popper Ca₄M₃O₁₀, as a (001) film at 0% biaxial strain", "what_changes": "M", "about": "These values are gathered from the members' own records, and the series may have further members that aren't given here. A pair of members is compared in the methods that have both. The methods disagree on it if two put it in opposite orders, each by more than any stated margin, and it's otherwise too close to tell if one is within that margin. Signs are counted likewise. A percentage is null where the mean size is within the margin. Agreement between methods doesn't show that they're right.", "quantities": [{"quantity": "1000 over the static permittivity normal to the film", "methods_and_checks": [{"for": ["Hf", "Zr"], "about": "DFT in VASP at 0 K, in small ordered cells, from structures that the learned potential PET-MAD proposed. Each functional has its own relaxations. A ferroelectric cell's permittivity is that of one frozen domain. So a dopant or strain that makes it more polar can lower it here, and yet raise it at room temperature, by bringing the Curie point nearer. No such permittivity has a check against measurements. Of the checks against measurements that bear on such cells, r²SCAN+rVV10 passed 2 and missed 1, as the members' records say."}, {"for": ["Ti"], "about": "DFT in VASP at 0 K, in small ordered cells, from structures that the learned potential PET-MAD proposed. Each functional has its own relaxations. A ferroelectric cell's permittivity is that of one frozen domain. So a dopant or strain that makes it more polar can lower it here, and yet raise it at room temperature, by bringing the Curie point nearer. No such permittivity has a check against measurements. Of the checks against measurements that bear on such cells, r²SCAN+rVV10 passed 2 and missed 3, as the members' records say."}], "members": [{"member": "Hf", "note": "Its own record lists a doubt.", "r²SCAN+rVV10": 46.8, "PBEsol": 41.8, "LDA": 42.5}, {"member": "Ti", "note": "Its own record lists a doubt.", "r²SCAN+rVV10": 29.4, "PBEsol": 28.4, "LDA": 31.6}, {"member": "Zr", "note": "Its own record lists a doubt.", "r²SCAN+rVV10": 39.7, "PBEsol": 35.8, "LDA": 36.3}], "agreement": {"margin": 0.5, "all methods": {"on_each_member's_sign": {"agree": 3, "disagree": 0}, "on_each_pair's_order": {"agree": 3, "disagree": 0}}, "PBEsol against r²SCAN+rVV10": {"on_each_member's_sign": {"agree": 3, "disagree": 0}, "on_each_pair's_order": {"agree": 3, "disagree": 0}, "mean_difference": -3.3, "mean_absolute_difference_as_percent_of_the_mean_size": 8.5, "mean_absolute_difference_in_changes_between_members_as_percent_of_their_mean_size": 23.0}, "LDA against r²SCAN+rVV10": {"on_each_member's_sign": {"agree": 3, "disagree": 0}, "on_each_pair's_order": {"agree": 3, "disagree": 0}, "mean_difference": -1.83, "mean_absolute_difference_as_percent_of_the_mean_size": 8.5, "mean_absolute_difference_in_changes_between_members_as_percent_of_their_mean_size": 37.4}}}, {"quantity": "1000 over the mean static permittivity", "methods_and_checks": [{"for": ["Hf", "Zr"], "about": "DFT in VASP at 0 K, in small ordered cells, from structures that the learned potential PET-MAD proposed. Each functional has its own relaxations. A ferroelectric cell's permittivity is that of one frozen domain. So a dopant or strain that makes it more polar can lower it here, and yet raise it at room temperature, by bringing the Curie point nearer. No such permittivity has a check against measurements. Of the checks against measurements that bear on such cells, r²SCAN+rVV10 passed 2 and missed 1, as the members' records say."}, {"for": ["Ti"], "about": "DFT in VASP at 0 K, in small ordered cells, from structures that the learned potential PET-MAD proposed. Each functional has its own relaxations. A ferroelectric cell's permittivity is that of one frozen domain. So a dopant or strain that makes it more polar can lower it here, and yet raise it at room temperature, by bringing the Curie point nearer. No such permittivity has a check against measurements. Of the checks against measurements that bear on such cells, r²SCAN+rVV10 passed 2 and missed 3, as the members' records say."}], "members": [{"member": "Hf", "note": "Its own record lists a doubt.", "r²SCAN+rVV10": 44.9, "PBEsol": 40.7, "LDA": 42.8}, {"member": "Ti", "note": "Its own record lists a doubt.", "r²SCAN+rVV10": 7.8, "PBEsol": 5.5, "LDA": 11.7}, {"member": "Zr", "note": "Its own record lists a doubt.", "r²SCAN+rVV10": 37.3, "PBEsol": 34.2, "LDA": 36.6}], "agreement": {"margin": 0.5, "all methods": {"on_each_member's_sign": {"agree": 3, "disagree": 0}, "on_each_pair's_order": {"agree": 3, "disagree": 0}}, "PBEsol against r²SCAN+rVV10": {"on_each_member's_sign": {"agree": 3, "disagree": 0}, "on_each_pair's_order": {"agree": 3, "disagree": 0}, "mean_difference": -3.2, "mean_absolute_difference_as_percent_of_the_mean_size": 10.7, "mean_absolute_difference_in_changes_between_members_as_percent_of_their_mean_size": 5.1}, "LDA against r²SCAN+rVV10": {"on_each_member's_sign": {"agree": 3, "disagree": 0}, "on_each_pair's_order": {"agree": 3, "disagree": 0}, "mean_difference": 0.367, "mean_absolute_difference_as_percent_of_the_mean_size": 7.4, "mean_absolute_difference_in_changes_between_members_as_percent_of_their_mean_size": 16.2}}}, {"quantity": "the permittivity between fields of ±1 MV/cm normal to the film", "methods_and_checks": [{"for": ["Hf", "Zr"], "about": "DFT in VASP at 0 K, in small ordered cells, from structures that the learned potential PET-MAD proposed. Each functional has its own relaxations. For such cells it has no check against measurements."}, {"for": ["Ti"], "about": "DFT in VASP at 0 K, in small ordered cells, from structures that the learned potential PET-MAD proposed. Each functional has its own relaxations. Of the checks against measurements that bear on such cells, r²SCAN+rVV10 passed none and missed 1, as the members' records say."}], "members": [{"member": "Hf", "note": "Its own record lists a doubt.", "r²SCAN+rVV10": 21.5, "PBEsol": 23.9, "LDA": 23.6}, {"member": "Ti", "note": "Its own record lists a doubt.", "r²SCAN+rVV10": 34.0, "PBEsol": 35.2, "LDA": 31.6}, {"member": "Zr", "note": "Its own record lists a doubt.", "r²SCAN+rVV10": 25.2, "PBEsol": 27.9, "LDA": 27.5}], "agreement": {"margin": 0.9, "all methods": {"on_each_member's_sign": {"agree": 3, "disagree": 0}, "on_each_pair's_order": {"agree": 3, "disagree": 0}}, "PBEsol against r²SCAN+rVV10": {"on_each_member's_sign": {"agree": 3, "disagree": 0}, "on_each_pair's_order": {"agree": 3, "disagree": 0}, "mean_difference": 2.1, "mean_absolute_difference_as_percent_of_the_mean_size": 7.8, "mean_absolute_difference_in_changes_between_members_as_percent_of_their_mean_size": 12.0}, "LDA against r²SCAN+rVV10": {"on_each_member's_sign": {"agree": 3, "disagree": 0}, "on_each_pair's_order": {"agree": 3, "disagree": 0}, "mean_difference": 0.667, "mean_absolute_difference_as_percent_of_the_mean_size": 8.4, "mean_absolute_difference_in_changes_between_members_as_percent_of_their_mean_size": 37.6}}}, {"quantity": "the gap, in eV", "methods_and_checks": ["DFT in VASP at 0 K, in small ordered cells, from structures that the learned potential PET-MAD proposed. Each functional has its own relaxations, but for the hybrids and any G₀W₀, which are on the r²SCAN+rVV10 structures. Of the checks against measurements that bear on such cells, HSE06 passed 1 and missed none, as the members' records say."], "members": [{"member": "Hf", "note": "Its own record lists a doubt.", "r²SCAN+rVV10": 5.08, "PBEsol": 4.47, "LDA": 4.45, "HSE06": 6.2, "dielectric-dependent hybrid": 6.8}, {"member": "Ti", "note": "Its own record lists a doubt.", "r²SCAN+rVV10": 2.84, "PBEsol": 2.46, "LDA": 2.43, "HSE06": 4.0, "dielectric-dependent hybrid": 4.05}, {"member": "Zr", "note": "Its own record lists a doubt.", "r²SCAN+rVV10": 4.61, "PBEsol": 4.06, "LDA": 4.07, "HSE06": 5.71, "dielectric-dependent hybrid": 6.22}], "agreement": {"margin": 0.02, "all methods": {"on_each_member's_sign": {"agree": 3, "disagree": 0}, "on_each_pair's_order": {"agree": 3, "disagree": 0}}, "PBEsol against r²SCAN+rVV10": {"on_each_member's_sign": {"agree": 3, "disagree": 0}, "on_each_pair's_order": {"agree": 3, "disagree": 0}, "mean_difference": -0.513, "mean_absolute_difference_as_percent_of_the_mean_size": 12.3, "mean_absolute_difference_in_changes_between_members_as_percent_of_their_mean_size": 10.3}, "LDA against r²SCAN+rVV10": {"on_each_member's_sign": {"agree": 3, "disagree": 0}, "on_each_pair's_order": {"agree": 3, "disagree": 0}, "mean_difference": -0.527, "mean_absolute_difference_as_percent_of_the_mean_size": 12.6, "mean_absolute_difference_in_changes_between_members_as_percent_of_their_mean_size": 9.8}, "HSE06 against r²SCAN+rVV10": {"on_each_member's_sign": {"agree": 3, "disagree": 0}, "on_each_pair's_order": {"agree": 3, "disagree": 0}, "mean_difference": 1.13, "mean_absolute_difference_as_percent_of_the_mean_size": 27.0, "mean_absolute_difference_in_changes_between_members_as_percent_of_their_mean_size": 2.7}, "dielectric-dependent hybrid against r²SCAN+rVV10": {"on_each_member's_sign": {"agree": 3, "disagree": 0}, "on_each_pair's_order": {"agree": 3, "disagree": 0}, "mean_difference": 1.51, "mean_absolute_difference_as_percent_of_the_mean_size": 36.2, "mean_absolute_difference_in_changes_between_members_as_percent_of_their_mean_size": 22.8}}}]}